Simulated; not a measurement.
{"formula": "Cr2Te3", "space_group": "P-31c", "property": "magnetic moments under pressure", "method": {"name": "r²SCAN, from cells of slightly less and more volume with the shape and atoms relaxed, at 0 K", "program": "dft", "known_error": "In our tests of r²SCAN on three strongly magnetic metals, the net moment's fall with pressure was within 12% of the measured one in two of them, but three times too small in YFe₂, and in 29 crystals whose d ln m/d ln V was 1 or more, another meta-GGA found no magnetic order in half, and typically differed by a factor of two in the rest."}, "notes": ["r²SCAN can give V, Cr or Mn moments that are too large, or that the real metal lacks, and may then make it far too soft. In one test, on ten metals in which a third or more of the atoms were of those elements and had at least 1 μB, three bulk moduli were 24 to 43% below the measured ones, and the rest within 18%.", "The values leave out spin–orbit coupling.", "The remaining notes are on the crystal's structure and ground state.", "r²SCAN can give a metal moments that are too large, or that the real one lacks, and can choose the wrong order.", "r²SCAN's large moments on Cr made several metals' volumes over 5% too large in our tests."], "caution": "The crystal's structure or ground state is in some doubt; see the notes after the results.", "values": {"log_moment_slope_with_log_volume": 0.51, "hydrostatic_bulk_modulus_GPa": 43.5}, "structure": {"cell": {"a": 6.898, "c": 12.491}, "sites": [["Cr", "2b", 0, 0, 0], ["Cr", "2c", "1/3", "2/3", 0.25], ["Cr", "4f", "1/3", "2/3", -0.0086], ["Te", "12i", -0.0079, 0.3289, 0.6208]], "relaxed_in": "r²SCAN", "starting_structure": "a measured one from the Crystallography Open Database"}, "ground_state": {"method": "r²SCAN", "program": "dft", "energy_above_hull_meV_per_atom": 0, "magnetic_order": "ferromagnetic"}, "notes_on_the_results": {"notes": ["With 2% less and more volume (steps of 0.02 in ln V), and the shape and atoms relaxed, in the same magnetic order, the pressure changes by +0.92 and −0.82 GPa, which is a bulk modulus of 43.5 GPa. Each 1% of volume changes a by 0.25% and c by 0.50%.", "The integral of the spin density's size, which is 1.61 μB per atom, changes by −1.01% when squeezed and by +1.03% when stretched, so d ln m/d ln V is 0.51. The net moment changes by +0.009 and −0.012 μB per formula unit.", "The remaining notes are on the crystal's structure and ground state.", "Its volume ends 6% larger than in the measured structure from which it began, which is beyond the usual error."]}, "run_times": {"this_property": ["r²SCAN relaxation in a fixed cell, 7 runs (20 atoms, 196 k-points, spin-polarised): from 41 s (1 step) to 77 s (3 steps) on 16 vCPUs (AMD EPYC), summing to 7.1 min."]}}